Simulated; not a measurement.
{"step": "CH3F* → CH3* + F*", "face": "RuAl(100)", "about": "Part of a network of reactions for the thermal atomic layer deposition of RuAl on itself. The slab was cut from the crystal at rev-vdW-DF2's lattice (a = 2.993 Å), and is 8.8 Å thick, with its lowest 57% of atoms held and Al outermost. In rev-vdW-DF2 it had the lowest surface energy of 8 endings of 5 low-index faces that aren't polar, each in its smallest cell, at chemical potentials midway between those of the film's equilibria with its two neighbouring solids. In rev-vdW-DF2's tests of this slab with Cl, CO and an adatom, a finer k-mesh than the energies' moved an energy of adsorption by up to 0.02 eV (0.9%), a wider cell (where the site was the same) by 0.02 eV (0.9%), and more held layers by 0.02 eV (1.2%), where the percentages are of those energies' mean size.", "method": "Plane-wave PAW DFT in our DFT code. rev-vdW-DF2 made the structures and vibrations, from starts that learned potentials proposed, and r²SCAN+rVV10, optB88-vdW and RPBE are single points on those structures. optB88-vdW is close kin to rev-vdW-DF2, so their agreement shows little, and RPBE has no dispersion, so it binds large fragments too weakly. A star marks what is adsorbed. Each fragment is alone in its cell on a clean face, where a film that grows is crowded and rough. Energies are electronic, with no zero-point energy unless they say so. The slab is Al48Ru36, with its lowest 48 atoms held, in a cell of 1.07 nm² by 25 Å, with a dipole correction. Its k-mesh is 2×2 shifted for structures and 3×3 for energies, which are extrapolated from a Gaussian smearing of 0.2 eV. Each energy had a search for lower electronic states. rev-vdW-DF2's also tested for a magnet, and the other methods have spin only where it found one. Wavenumbers are with the slab held still, so by the reduced mass the stretch of a bond to one of its atoms is too low, by up to about half where that atom is much the lighter. Reactants and products are each at their lowest found, and apart, from runs that aren't among those timed here. Free molecules and solids were relaxed in rev-vdW-DF2 too, in cells and meshes of their own, and each method has one cutoff for them and the slab. Atoms count as bonded within 1.22 times the sum of their covalent radii plus 0.1 Å, and hollows of different stacking aren't told apart.", "search": "The learned potential PET-MAD began 18 scans and 40 guesses with the bonds half made, and refined the lowest, which it also tried at 24 other places. Another learned potential climbed from 32 copies of the lowest tops. DFT tried 2 of the lowest paths, and a lower one may exist. Moves between sites and conformers are taken to be faster than the step. One calculator jumped between all these structures, which is the likely cause of any warning on its trajectory's energy.", "known_errors": ["Against 15 barriers of small molecules on Ru, Rh, Ir and NiAl, derived from measurements (three are those of functionals that match molecular beams, one of them RPBE), the mean absolute error was 0.41 eV (46% of the mean size) in rev-vdW-DF2, 0.50 (55%) in r²SCAN+rVV10, 0.35 (39%) in optB88-vdW and 0.16 (18%) in RPBE. On average rev-vdW-DF2 put the 7 from the gas 0.56 eV (77%) too low, the 5 splittings on the surface 0.29 eV (31%) too low and the 3 recombinations 0.28 eV (22%) too high. In rev-vdW-DF2, 29 differences between them of over 0.2 eV (0.87 on average) were 58% off, and 86% had the right sign. So rev-vdW-DF2 missed our pass mark (0.2 eV and 25%, with differences under 50% off and 85% right in sign). RPBE met it. Trends between faces are barely tested. No measured case had a halogen, a precursor or a large ligand, or was on Mo or a silicide.", "A random 162 steps were searched again on PET-MAD alone, about three times as hard and from another seed. In rev-vdW-DF2 its top was over 0.1 eV lower (about 14% of a typical barrier) in 24, and that much higher in 11. Only 10 of the lower ones were converged saddles that lead to the products, and those were at most 0.5 eV lower.", "As a test of the program alone, VASP made r²SCAN+rVV10 single points on the same structures for 1099 steps of smaller fragments without spin. Its barriers differed from our DFT code's by a mean 0.004 eV (0.6% of their mean size), and by at most 0.03."], "outcome": "The top is a saddle that was converged on DFT's forces, with a negative curvature along its mode. DFT relaxations from its two sides gave the structures before and after it. Those could stop at 0.05 eV/Å, so either may be a shelf and no true minimum.", "top_above_the_reactants_eV": {"rev-vdW-DF2": 0.32, "r²SCAN+rVV10": 0.4, "optB88-vdW": 0.26, "RPBE": 0.35, "range": "0.14 eV, 42% of their mean size (0.14 eV without RPBE)"}, "top_above_the_free_molecule_eV": {"rev-vdW-DF2": 0.02, "r²SCAN+rVV10": 0.03, "optB88-vdW": -0.08, "RPBE": 0.39, "range": "0.47 eV, 362% of their mean size (0.11 eV without RPBE)", "signs": "differ, but only by RPBE's"}, "reaction_energy_eV": {"rev-vdW-DF2": -2.74, "r²SCAN+rVV10": -2.65, "optB88-vdW": -2.87, "RPBE": -2.79, "range": "0.22 eV, 8% of their mean size (0.22 eV without RPBE)", "signs": "agree"}, "rates": {"about": "By transition-state theory, at kT/h over the highest in free energy of the top and the two sides, with no tunnelling, diffusion or count of equivalent paths. Where two fragments meet, a constant is per site, and is to be multiplied by both coverages. The adsorbate's atoms vibrate harmonically on a rigid slab, with imaginary modes and those under 50 cm⁻¹ raised to that, which understates the entropy of what is loosely bound.", "°C": [200, 300, 400], "forward": {"rev-vdW-DF2_zero_point_change_to_the_top_eV": -0.1, "rev-vdW-DF2_prefactor_over_the_top_at_300_°C_per_s": "5.8e+12", "log10_rate_constant_per_s": {"rev-vdW-DF2": [10.3, 10.8, 11.2], "r²SCAN+rVV10": [9.5, 10.1, 10.6], "optB88-vdW": [11.0, 11.4, 11.6], "RPBE": [10.1, 10.6, 11.0], "range": [1.5, 1.3, 1.0], "range_without_RPBE": [1.5, 1.3, 1.0]}}, "backward": {"rev-vdW-DF2_zero_point_change_to_the_top_eV": -0.01, "rev-vdW-DF2_prefactor_over_the_top_at_300_°C_per_s": "1.6e+13", "log10_rate_constant_per_s": {"rev-vdW-DF2": [-19.4, -13.7, -9.7], "r²SCAN+rVV10": [-19.3, -13.6, -9.6], "optB88-vdW": [-20.2, -14.3, -10.2], "RPBE": [-20.2, -14.3, -10.2], "range": [0.9, 0.7, 0.6], "range_without_RPBE": [0.9, 0.7, 0.6]}}, "from_the_gas": {"about": "Of an ideal gas that is trapped at every collision, and then either leaves or takes this step, on 15 sites a nm².", "collisions_per_site_and_s_at_10_Pa": [14000.0, 13000.0, 12000.0], "log10_chance_per_collision": {"rev-vdW-DF2": [-1.7, -1.6, -1.5], "r²SCAN+rVV10": [-1.8, -1.6, -1.5], "optB88-vdW": [-0.7, -0.8, -0.8], "RPBE": [-5.6, -4.8, -4.2], "range": [4.9, 4.0, 3.4], "range_without_RPBE": [1.1, 0.8, 0.7]}}}, "in_rev-vdW-DF2": {"apart": {"CH3F*": "F to 1 Al", "CH3*": "C to 1 Al", "F*": "F to 1 Al"}, "along_the_path": {"before": {"eV_against_the_top_on_the_structures_mesh": -0.35, "parting_C1–F5_Å": 1.44, "bonded": "F to 1 Al"}, "top": {"eV_against_the_top_on_the_structures_mesh": 0.0, "parting_C1–F5_Å": 1.81, "bonded": "F to 1 Al"}, "after": {"eV_against_the_top_on_the_structures_mesh": -2.94, "parting_C1–F5_Å": 3.34, "bonded": "C to 1 Al; F to 1 Al"}}, "at_the_top": {"bonds_to_the_slab_Å": {"F5–Al(s)": [1.85]}, "own_bonds_Å": {"C1–H2": 1.09, "C1–H3": 1.09, "C1–H4": 1.09}, "bader_charge_e": -0.53, "bader_charges_e": {"C1": 0.1, "H2": 0.06, "H3": 0.04, "H4": 0.05, "F5": -0.78}, "work_function_eV": {"clean": 3.36, "with_it": 3.24}, "moment_of_the_cell_μB": 0.42, "largest_move_of_a_slab_atom_Å": 0.15, "wavenumbers_cm-1": "391i 49 73 86 97 133 328 716 738 1033 1373 1376 3014 3177 3192", "structure_Å": "C1 0.00 0.00 3.16; H2 -0.47 0.34 4.08; H3 0.91 0.50 2.85; H4 -0.12 -1.05 2.88; F5 -1.17 0.75 1.99; Al(s) -1.06 0.68 0.15"}}, "notes": ["The top's structure and vibrations were found without spin. Its single point has spin, which lowers it by 0.04 eV in rev-vdW-DF2.", "No barrier was sought between the gas and its adsorbed state."], "doubts": ["Some of these results are doubtful; see the notes after them."], "notes_on_the_results": {"doubts": ["The top has a force of 0.66 eV/Å in the run that gave its energy."]}, "run_times": ["a search for a fragment's poses with the learned potential PET-MAD (89 atoms): 213 s on 16 vCPUs (Intel Xeon).", "a search for a step's saddles with the learned potential PET-MAD (89 atoms): 1,160 s on 16 vCPUs (Intel Xeon).", "rev-vdW-DF2 search for a saddle and its ends in our DFT code, with the learned potential PET-MAD choosing the steps, 2 runs (89 atoms): 1,823 to 3,053 s each on 16 vCPUs (AMD EPYC).", "rev-vdW-DF2 relaxation of a slab in our DFT code (84 atoms): 28 s on 16 vCPUs (AMD EPYC).", "rev-vdW-DF2 single point on a slab in our DFT code, with a search for lower electronic states, 3 runs (84 to 89 atoms): 19 to 358 s each on 16 vCPUs (AMD EPYC).", "r²SCAN+rVV10 single point on a slab in our DFT code, with a search for lower electronic states, 2 runs (84 to 89 atoms): 89 to 544 s each on 16 vCPUs (AMD EPYC, Intel Xeon).", "optB88-vdW single point on a slab in our DFT code, with a search for lower electronic states, 2 runs (84 to 89 atoms): 42 to 550 s each on 16 vCPUs (AMD EPYC, Intel Xeon).", "RPBE single point on a slab in our DFT code, with a search for lower electronic states, 2 runs (84 to 89 atoms): 21 to 138 s each on 16 vCPUs (AMD EPYC).", "searches for saddles and their ends with a learned potential, and not DFT (89 atoms): 19 s on one shared H100.", "rev-vdW-DF2 force constants of an adsorbate by finite differences in our DFT code (89 atoms): 767 s on 16 vCPUs (Intel Xeon)."]}